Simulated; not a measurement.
{"formula": "SrNiZr2N4", "space_group": "Cmcm", "property": "magnetic ground state among collinear orders", "method": {"name": "r²SCAN", "program": "dft", "known_error": "On metals of V to Ni other than oxides and halides in our tests, it told rightly whether a magnet has a net moment or is an antiferromagnet in 82 of 96, made strong magnets' net moments 14% too large on average, and gave moments to 13 of 22 that have no magnetic order. Its competing phases and elements may have used any of our builds. Put on one zero, their energies agreed within 0.13 meV per atom in nine of ten, but about one magnetic run in fifty ended in another state."}, "notes": ["The moments are spins alone, and a site's is that within a sphere whose radius is about 0.4 of its atom's shortest bond.", "A label such as N2 counts that element's sites, in the structure's order.", "Plain r²SCAN's moments in the antiferromagnetic metals that we tested were about right where the measured ones are large, but 1 to 2 μB too high where those are about 2 μB or less. Plain r²SCAN also gives moments, small or large, to many metals that have no magnetic order."], "caution": "Some of these results are doubtful; see the notes after them.", "structure": {"cell": {"a": 3.313, "b": 11.103, "c": 11.28}, "sites": [["Sr", "4c", 0, 0.1007, 0.25], ["Ni", "4c", 0, 0.8327, 0.25], ["Zr", "8f", 0, 0.3654, 0.0522], ["N", "4a", 0, 0, 0], ["N", "4c", 0, 0.4212, 0.25], ["N", "8f", 0, 0.259, 0.6059]], "relaxed_in": "r²SCAN", "starting_structure": "a calculated one from the Alexandria database"}, "values": {"magnetic_order": "antiferromagnetic", "kind_of_order_is_decided_in_this_method": true, "net_moment_μB_per_formula_unit": 0.0, "site_moments_μB": {"Ni": [1.08, -1.08], "N2": [0.24, -0.24], "N3": [0.08, -0.08]}, "list_of_orders": [{"order": "spins opposed in none of the Ni–Ni pairs at 3.31 Å, none at 5.80 Å and all at 6.15 Å", "energy_meV_per_magnetic_atom": -46}, {"order": "the ground state's order (spins opposed in none of the Ni–Ni pairs at 3.31 Å, all at 5.80 Å and all at 6.15 Å)", "energy_meV_per_magnetic_atom": -45}, {"order": "spins opposed in half of the Ni–Ni pairs at 3.31 Å, 3/4 at 5.80 Å and 3/4 at 6.15 Å", "energy_meV_per_magnetic_atom": -25}, {"order": "spins opposed in none of the Ni–Ni pairs at 3.31 Å, all at 5.80 Å and half at 6.15 Å", "energy_meV_per_magnetic_atom": -25}, {"order": "parallel spins", "energy_meV_per_magnetic_atom": 0}, {"order": "spins opposed in all of the Ni–Ni pairs at 3.31 Å, half at 5.80 Å and half at 6.15 Å", "energy_meV_per_magnetic_atom": 23}]}, "ground_state": {"method": "r²SCAN", "program": "dft", "energy_above_hull_meV_per_atom": 18}, "notes_on_the_results": {"notes": ["By their coarse meshes of k-points, the list's energies can be several meV off.", "Spins are parallel out to 3.31 Å, and opposed in all of the Ni–Ni pairs at 5.79 Å and in all at 6.16 Å. The spins form (010) layers 1.8 to 3.7 Å apart, two up and two down.", "This is the lowest state found from 12 collinear starts. The list's distances and energies, per Ni, are from rougher runs with fewer k-points, on the structure relaxed from parallel spins. With the two compared states relaxed and with the full k-points, this state lies 47 meV per Ni below parallel spins. The order that is lowest in the list has no final run to set against this one, so the pattern of the opposed spins is in doubt. The list leaves out further states, from −25 up.", "Without a U, r²SCAN may turn an insulating nitride with moments into a metal: in our tests HSE06 opened a gap of over 0.3 eV in 12 of 40 such metals."]}}